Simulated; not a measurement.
{"formula": "Ba2Cu2CrF12", "space_group": "P-1", "property": "refractive index and optical absorption", "method": {"name": "r²SCAN+U by independent particles, moved to HSE06's gap, without excitons, local fields, phonons or spin–orbit coupling", "program": "dft"}, "notes": ["Those differ slightly, which adds to the error of any difference between the runs, and can by itself fail a check.", "HSE06 can hold up moments and open a false gap in a compound that is really a metal, as many with one d electron or a mixed valence are.", "The remaining notes are on the crystal's structure and ground state.", "r²SCAN+U can choose the wrong magnetic order, or give one to a crystal that really has none."], "caution": "Some of these results are doubtful; see the notes after them.", "values": {"refractive_index_at_589_nm": null, "onset_of_direct_absorption_at_1_per_μm_eV": null}, "structure": {"cell": {"a": 5.265, "b": 6.891, "c": 7.348, "alpha": 64.54, "beta": 70.34, "gamma": 73.69}, "sites": [["Ba", "2i", 0.2065, 0.2952, 0.2677], ["Cu", "2i", 0.4455, 0.7242, 0.3312], ["Cr", "1a", 0, 0, 0], ["F", "2i", 0.04, 0.7177, 0.0052], ["F", "2i", 0.0936, 0.8909, 0.2602], ["F", "2i", 0.2524, 0.4677, 0.5422], ["F", "2i", 0.3284, 0.8466, 0.5342], ["F", "2i", 0.3723, 0.0158, 0.8531], ["F", "2i", 0.4717, 0.4032, 0.8623]], "relaxed_in": "r²SCAN+U (U = 1 eV on Cr)", "starting_structure": "a guess, made by putting other elements into another crystal's structure, and relaxing or resizing it with learned potentials"}, "ground_state": {"method": "r²SCAN+U", "program": "dft", "energy_above_hull_meV_per_atom": 0, "magnetic_order": "antiferromagnetic"}, "notes_on_the_results": {"notes": ["The unshifted direct gap is under 0.15 eV. The dipoles grow as one over that gap, and a shift doesn't shrink them, so the absorption near the edge can be far too high. So none of the figures in these notes is given as a value.", "Optical spectrum by independent particles, in the DFT code with r²SCAN+U, without excitons, local fields, phonons or spin–orbit coupling. Every transition is moved up by 0.46 eV, which makes the least direct gap 0.57 eV, as in HSE06. The band gap in HSE06 is 0.51 eV, and without phonons nothing is absorbed between the two.", "The transition across r²SCAN+U's least direct gap is weak: its Kane energy 2|p|²/m is 0.04 eV, as a mean over polarisations. No transition at that point up to 3.0 eV higher has a mean Kane energy of 1 eV. But absorption is strong just above that gap, from transitions at other k-points, so this one doesn't describe the edge, which is given no Kane energy.", "Averaged over polarisations, absorption reaches 1 per μm (10⁴ cm⁻¹) at 0.57 eV, which is 0.06 eV above the band gap of 0.51 eV, and 10 per μm at 0.59 eV. At 589 nm (2.10 eV) it is 1.9 per μm.", "Some polarisation reaches 1 per μm at 0.57 eV, and each has done so by 2.78 eV. But they don't all reach it at once until 3.06 eV, so no spread is given.", "Up to 8 eV, the mean ε₂ has 7 peaks, of which the lowest in energy and the most prominent are 13 at 0.7 eV, 2.1 at 1.1 eV, 0.40 at 2.4 eV and 1.4 at 5.2 eV.", "With the ions held, the mean permittivity is 7.01 in the static limit, for a long-wave index of 2.65 and a birefringence of 1.880. At 589 nm the mean refractive index is 1.51 (1.20 at 53° from b, 1.57 at 19° from a and 1.73 at 32° from c), with a birefringence of 0.535. That photon's energy lies above the direct gap, so the index there is the real part of a complex one, and can change fast with the wavelength. The mean index doesn't rise from 656 nm to 486, where it is 1.55 and 1.52, so it has no Abbe number.", "Sunlight (AM1.5G) offers 66.3 mA/cm² above the band gap of 0.51 eV, of which a film 500 nm thick on a mirror, with no reflection at its front, absorbs 50.0 by direct transitions. With only the radiative loss of a perfect absorber with that gap, the film's efficiency would be 11.4%.", "The shift exceeds the gap that it corrects, so the strength of the absorption near the edge is uncertain. In a magnet one shift for all transitions is crude, and those within an ion's own shell, which colour many such crystals, are missing.", "The remaining notes are on the crystal's structure and ground state.", "The crystal has moments on Cu, which has no U, and in our tests on such compounds so narrow a gap in r²SCAN+U was typically a seventh of HSE06's."], "on_the_method": {"known_error": "Our tests don't cover a spectrum that fails its checks."}}, "run_times": {"this_property": ["HSE06 single point with band energies, 2 runs (34 atoms, 18 k-points, spin-polarised): 2.2 min (bands at 7 k-points) and 2.6 min (bands at 8 k-points) on 16 vCPUs (AMD EPYC).", "PBEsol+U single point, 2 runs (34 atoms, 6 k-points, spin-polarised): 19 s each on 4 vCPUs (AMD EPYC).", "PBEsol+U search for the lowest filling of the orbitals (34 atoms, 6 k-points, spin-polarised, light settings): 4.3 min on 4 vCPUs (AMD EPYC).", "HSE06 single point with band energies (34 atoms, 18 k-points, bands at 8 k-points, spin-polarised): 27 min on 16 vCPUs (AMD EPYC).", "r²SCAN+U single point with independent-particle optics, 2 runs (34 atoms, 240 k-points, spin-polarised): 13 min (1 k-point for the optics, 69 empty bands) and 3.8 h (128 empty bands) on 16 vCPUs (AMD EPYC).", "Together these used 73 vCPU-hours."]}}